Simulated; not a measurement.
{"formula": "Y2Ru3Pt", "space_group": "R-3m", "property": "electric field gradients and quadrupole couplings", "method": {"name": "r²SCAN", "program": "dft", "known_error": "These runs use's own PAW data, which differ from the ground state's."}, "notes": ["The gradients are for atoms at rest. Vzz is the tensor's principal value of largest size. A coupling is the size of eQVzz/h, for the isotope's tabulated quadrupole moment Q (Stone, IAEA, INDC(NDS)-0833, 2021).", "Spin–orbit coupling is left out, which can move the gradients at and beside Pt. In our tests it moved some heavy elements' by next to nothing, and Bi's in Bi₂Se₃ by over half.", "We haven't compared a gradient at Pt with measurement, so the known error doesn't cover it."], "caution": "Some of these results are doubtful; see the notes after them.", "structure": {"cell": {"a": 5.225, "c": 13.599}, "sites": [["Y", "6c", 0, 0, 0.3796], ["Ru", "9d", 0.5, 0, 0.5], ["Pt", "3a", 0, 0, 0]], "relaxed_in": "r²SCAN", "starting_structure": "a guess, made by putting other elements into another crystal's structure, and relaxing or resizing it with learned potentials"}, "values": {"sites": {"Y": {"Vzz_1e21_V_per_m2": -0.81, "asymmetry": 0.0}, "Ru": {"Vzz_1e21_V_per_m2": 4.47, "asymmetry": 0.65, "isotope": "101Ru", "quadrupole_coupling_size_MHz": 49.7, "highest_NQR_line_MHz": 13.9}, "Pt": {"Vzz_1e21_V_per_m2": -25.0, "asymmetry": 0.0, "Vzz_axis": "along c"}}}, "ground_state": {"method": "r²SCAN", "program": "dft", "energy_above_hull_meV_per_atom": 43, "magnetic_order": "none"}, "notes_on_the_results": {"notes": ["By Löwdin's projections in the DFT code, Pt's d orbitals hold 8.91 electrons, and dxy + dx²−y² − (dxz + dyz)/2 − dz² is +0.13, with z along the axis of Vzz. These counts move charge from anions to cations, so they compare only between sites with like neighbours, and to about 0.03 electron. A positive imbalance makes Vzz more positive, but uneven p orbitals, which aren't counted, often outweigh it.", "The gradient at Pt is what is left of large parts that cancel.", "At Y and Ru, a coarser mesh of k-points may change the gradient by up to a quarter, or by 0.04 × 10²¹ V/m² where it is small."]}, "run_times": {"this_property": ["r²SCAN single point with electric field gradients (6 atoms, 16×16×16 k-mesh): 75 s on 4 vCPUs (Intel Xeon).", "r²SCAN single point with electric field gradients on a coarser k-mesh as a check (6 atoms, 12×12×12 k-mesh): 34 s on 4 vCPUs (Intel Xeon).", "r²SCAN single point (6 atoms, 1,024 k-points): 18 s on 4 vCPUs (AMD EPYC).", "Together these used 8.5 vCPU-minutes."]}}